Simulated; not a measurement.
{"material": "amorphous Sc₀.₇B₀.₃O₀.₉₁N₀.₃₉ on GaN", "family": "amorphous insulators on GaN and silicon carbide", "design": {"channel": "GaN", "host": "Sc", "guest": "B", "share": 0.3, "nitrogen": 0.3}, "what": "one periodic stack of amorphous Sc₀.₇B₀.₃O₀.₉₁N₀.₃₉ and GaN(0001), with two interfaces", "formula": "Ga120Sc37B16H18N143O54", "method": "Quenched from the melt with the learned potential PET-MAD, and partly relaxed in r²SCAN with the channel's inner planes held. The barriers use this stack's line-up, HSE06 edges for the channel, and dielectric-dependent PBE0 edges for the vibrating glass. The channel is two mirrored halves, whose backs are capped with hydrogen and face each other across a gap.", "check_against_measurements": {"summary": "Barriers for holes were compared with 18 photoemission values from three groups, mostly of simple oxides on GaN. A change of insulator within one group's values was 0.63 eV off, against 1.03 eV for predicting no change, but among the metal oxides alone it was hardly better than predicting no change. Barriers for electrons failed the same check (1.6 eV off, no better than no change), and oxynitrides, the interface's own dipole and the other properties are unchecked.", "properties": {"barrier for holes": {"bar": "missed, with an error in a change of 0.63 eV, where 0.5 was allowed and predicting no change gives 1.03", "least_change_taken_as_resolved": "0.65 eV"}}, "failed": {"barrier for electrons": "an error in a change of 1.63 eV, against a bar of 0.50 and 1.60 for predicting no change"}}, "known_limit": "Against 12 measured cases on GaN and SiC, ten of this method's conduction edges were within about 0.8 eV, as often high as low. MgO's was about 3 eV too low, and that of an oxide of Al and Ti 1.5 eV too high. So a change in the barrier for electrons between insulators was no better than predicting none.", "caveats": ["By our own rule, a cell is partly crystallised if its cations' strongest Bragg peak is over half a perfect crystal's. Glassy ones have 0.15 to 0.4 of it, and some lie between.", "The hybrid's gaps of these glasses can miss those of real films by about 2 eV either way. Silica's is 9.9 eV against a measured 8.9 (Afanas'ev and Stesmans, 2000), and MgO's barriers on GaN are 2.3 eV for holes and 0.1 for electrons, against a measured 1.2 and 2.8 (Supardan and colleagues, 2019)."], "quench_ps": 13.8, "partly_crystallised": false, "strongest_bragg_peak_of_the_cations": 0.177, "barriers_ev": {"electrons": 1.709, "holes": 0.053}, "r2scan_gap_at_one_k_point_ev": 1.742, "largest_force_left_ev_angstrom": 0.113, "structure_from_learned_potential": {"lattice_angstrom": [[9.567, 5.524, 0.0], [-9.567, 5.524, 0.0], [0.0, 0.0, 45.632]], "sites_fractional": [["Ga", 0.0137, 0.4992, 0.6127], ["Ga", 0.1614, 0.828, 0.6158], ["Ga", 0.998, 0.9967, 0.6121], ["Ga", 0.1695, 0.3304, 0.6129], ["Ga", 0.3396, 0.6778, 0.6174], ["Ga", 0.338, 0.162, 0.6128], ["Ga", 0.4994, 0.4976, 0.6163], ["Ga", 0.6665, 0.8286, 0.6146], ["Ga", 0.502, 0.0025, 0.6139], ["Ga", 0.667, 0.3335, 0.6136], ["Ga", 0.8397, 0.6622, 0.6191], ["Ga", 0.8318, 0.1629, 0.6128], ["N", 0.1721, 0.6682, 0.601], ["N", 0.3296, 0.9922, 0.6001], ["N", 0.1704, 0.164, 0.6007], ["N", 0.3364, 0.5058, 0.6023], ["N", 0.5048, 0.8367, 0.6008], ["N", 0.4999, 0.3331, 0.6008], ["N", 0.6705, 0.6616, 0.6027], ["N", 0.8312, 0.9967, 0.6001], ["N", 0.668, 0.1678, 0.5998], ["N", 0.842, 0.4976, 0.6013], ["N", 0.997, 0.829, 0.6005], ["N", 0.0017, 0.3284, 0.5998], ["Ga", 0.1682, 0.6676, 0.5579], ["Ga", 0.3324, 0.9982, 0.5576], ["Ga", 0.1673, 0.1663, 0.5574], ["Ga", 0.3348, 0.5022, 0.5587], ["Ga", 0.5004, 0.8335, 0.558], ["Ga", 0.5001, 0.334, 0.5577], ["Ga", 0.6681, 0.6658, 0.559], ["Ga", 0.8324, 0.9991, 0.5573], ["Ga", 0.6665, 0.1668, 0.5573], ["Ga", 0.8347, 0.5005, 0.5583], ["Ga", 0.9991, 0.8315, 0.558], ["Ga", 0.9999, 0.3327, 0.5571], ["N", 0.0, 0.5, 0.5439], ["N", 0.1667, 0.8333, 0.5439], ["N", 0.0, 0.0, 0.5439], ["N", 0.1667, 0.3333, 0.5439], ["N", 0.3333, 0.6667, 0.5439], ["N", 0.3333, 0.1667, 0.5439], ["N", 0.5, 0.5, 0.5439], ["N", 0.6667, 0.8333, 0.5439], ["N", 0.5, 0.0, 0.5439], ["N", 0.6667, 0.3333, 0.5439], ["N", 0.8333, 0.6667, 0.5439], ["N", 0.8333, 0.1667, 0.5439], ["Ga", 0.0, 0.5, 0.501], ["Ga", 0.1667, 0.8333, 0.501], ["Ga", 0.0, 0.0, 0.501], ["Ga", 0.1667, 0.3333, 0.501], ["Ga", 0.3333, 0.6667, 0.501], ["Ga", 0.3333, 0.1667, 0.501], ["Ga", 0.5, 0.5, 0.501], ["Ga", 0.6667, 0.8333, 0.501], ["Ga", 0.5, 0.0, 0.501], ["Ga", 0.6667, 0.3333, 0.501], ["Ga", 0.8333, 0.6667, 0.501], ["Ga", 0.8333, 0.1667, 0.501], ["N", 0.1667, 0.6667, 0.487], ["N", 0.3333, 1.0, 0.487], ["N", 0.1667, 0.1667, 0.487], ["N", 0.3333, 0.5, 0.487], ["N", 0.5, 0.8333, 0.487], ["N", 0.5, 0.3333, 0.487], ["N", 0.6667, 0.6667, 0.487], ["N", 0.8333, 1.0, 0.487], ["N", 0.6667, 0.1667, 0.487], ["N", 0.8333, 0.5, 0.487], ["N", 0.0, 0.8333, 0.487], ["N", 1.0, 0.3333, 0.487], ["Ga", 0.1667, 0.6667, 0.4441], ["Ga", 0.3333, 1.0, 0.4441], ["Ga", 0.1667, 0.1667, 0.4441], ["Ga", 0.3333, 0.5, 0.4441], ["Ga", 0.5, 0.8333, 0.4441], ["Ga", 0.5, 0.3333, 0.4441], ["Ga", 0.6667, 0.6667, 0.4441], ["Ga", 0.8333, 1.0, 0.4441], ["Ga", 0.6667, 0.1667, 0.4441], ["Ga", 0.8333, 0.5, 0.4441], ["Ga", 0.0, 0.8333, 0.4441], ["Ga", 1.0, 0.3333, 0.4441], ["N", 0.0, 0.5, 0.4301], ["N", 0.1667, 0.8333, 0.4301], ["N", 0.0, 0.0, 0.4301], ["N", 0.1667, 0.3333, 0.4301], ["N", 0.3333, 0.6667, 0.4301], ["N", 0.3333, 0.1667, 0.4301], ["N", 0.5, 0.5, 0.4301], ["N", 0.6667, 0.8333, 0.4301], ["N", 0.5, 0.0, 0.4301], ["N", 0.6667, 0.3333, 0.4301], ["N", 0.8333, 0.6667, 0.4301], ["N", 0.8333, 0.1667, 0.4301], ["Ga", 0.0, 0.5, 0.3872], ["Ga", 0.1667, 0.8333, 0.3872], ["Ga", 0.0, 0.0, 0.3872], ["Ga", 0.1667, 0.3333, 0.3872], ["Ga", 0.3333, 0.6667, 0.3872], ["Ga", 0.3333, 0.1667, 0.3872], ["Ga", 0.5, 0.5, 0.3872], ["Ga", 0.6667, 0.8333, 0.3872], ["Ga", 0.5, 0.0, 0.3872], ["Ga", 0.6667, 0.3333, 0.3872], ["Ga", 0.8333, 0.6667, 0.3872], ["Ga", 0.8333, 0.1667, 0.3872], ["N", 0.1667, 0.6667, 0.3732], ["N", 0.3333, 1.0, 0.3732], ["N", 0.1667, 0.1667, 0.3732], ["N", 0.3333, 0.5, 0.3732], ["N", 0.5, 0.8333, 0.3732], ["N", 0.5, 0.3333, 0.3732], ["N", 0.6667, 0.6667, 0.3732], ["N", 0.8333, 1.0, 0.3732], ["N", 0.6667, 0.1667, 0.3732], ["N", 0.8333, 0.5, 0.3732], ["N", 0.0, 0.8333, 0.3732], ["N", 1.0, 0.3333, 0.3732], ["H", 0.3333, 1.0, 0.3508], ["H", 0.1667, 0.1667, 0.3508], ["H", 0.3333, 0.5, 0.3508], ["H", 0.5, 0.8333, 0.3508], ["H", 0.6667, 0.6667, 0.3508], ["H", 0.6667, 0.1667, 0.3508], ["H", 0.8333, 0.5, 0.3508], ["H", 0.0, 0.8333, 0.3508], ["H", 1.0, 0.3333, 0.3508], ["Ga", 0.9995, 0.5056, 0.999], ["Ga", 0.1663, 0.8394, 0.0012], ["Ga", 0.0007, 0.0069, 0.9988], ["Ga", 0.1672, 0.3408, 0.9967], ["Ga", 0.3333, 0.6692, 0.9983], ["Ga", 0.3291, 0.1701, 0.9998], ["Ga", 0.5, 0.5043, 0.0074], ["Ga", 0.6639, 0.8389, 0.999], ["Ga", 0.4958, 0.0013, 0.0011], ["Ga", 0.6697, 0.3425, 0.0006], ["Ga", 0.8351, 0.6744, 0.9994], ["Ga", 0.8371, 0.173, 0.9996], ["N", 0.167, 0.6702, 0.0136], ["N", 0.3327, 0.0066, 0.0149], ["N", 0.1655, 0.1752, 0.0136], ["N", 0.332, 0.5028, 0.0141], ["N", 0.4968, 0.8345, 0.014], ["N", 0.4989, 0.3357, 0.0139], ["N", 0.6665, 0.6732, 0.0138], ["N", 0.8317, 0.0036, 0.0135], ["N", 0.6674, 0.171, 0.0131], ["N", 0.8356, 0.5074, 0.0145], ["N", 0.9998, 0.8409, 0.0139], ["N", 0.0019, 0.3398, 0.013], ["Ga", 0.1666, 0.6668, 0.0565], ["Ga", 0.3332, 0.0007, 0.0573], ["Ga", 0.1661, 0.168, 0.0563], ["Ga", 0.3307, 0.4999, 0.0574], ["Ga", 0.4994, 0.8329, 0.0567], ["Ga", 0.4997, 0.3316, 0.0576], ["Ga", 0.6688, 0.6695, 0.0575], ["Ga", 0.8336, 0.0007, 0.0565], ["Ga", 0.6673, 0.167, 0.0565], ["Ga", 0.8346, 0.5012, 0.0569], ["Ga", 0.0002, 0.8348, 0.0567], ["Ga", 0.0006, 0.3343, 0.0562], ["N", 0.0, 0.5, 0.0709], ["N", 0.1667, 0.8333, 0.0709], ["N", 0.0, 0.0, 0.0709], ["N", 0.1667, 0.3333, 0.0709], ["N", 0.3333, 0.6667, 0.0709], ["N", 0.3333, 0.1667, 0.0709], ["N", 0.5, 0.5, 0.0709], ["N", 0.6667, 0.8333, 0.0709], ["N", 0.5, 0.0, 0.0709], ["N", 0.6667, 0.3333, 0.0709], ["N", 0.8333, 0.6667, 0.0709], ["N", 0.8333, 0.1667, 0.0709], ["Ga", 0.0, 0.5, 0.1138], ["Ga", 0.1667, 0.8333, 0.1138], ["Ga", 0.0, 0.0, 0.1138], ["Ga", 0.1667, 0.3333, 0.1138], ["Ga", 0.3333, 0.6667, 0.1138], ["Ga", 0.3333, 0.1667, 0.1138], ["Ga", 0.5, 0.5, 0.1138], ["Ga", 0.6667, 0.8333, 0.1138], ["Ga", 0.5, 0.0, 0.1138], ["Ga", 0.6667, 0.3333, 0.1138], ["Ga", 0.8333, 0.6667, 0.1138], ["Ga", 0.8333, 0.1667, 0.1138], ["N", 0.1667, 0.6667, 0.1279], ["N", 0.3333, 1.0, 0.1279], ["N", 0.1667, 0.1667, 0.1279], ["N", 0.3333, 0.5, 0.1279], ["N", 0.5, 0.8333, 0.1279], ["N", 0.5, 0.3333, 0.1279], ["N", 0.6667, 0.6667, 0.1279], ["N", 0.8333, 1.0, 0.1279], ["N", 0.6667, 0.1667, 0.1279], ["N", 0.8333, 0.5, 0.1279], ["N", 0.0, 0.8333, 0.1279], ["N", 1.0, 0.3333, 0.1279], ["Ga", 0.1667, 0.6667, 0.1707], ["Ga", 0.3333, 1.0, 0.1707], ["Ga", 0.1667, 0.1667, 0.1707], ["Ga", 0.3333, 0.5, 0.1707], ["Ga", 0.5, 0.8333, 0.1707], ["Ga", 0.5, 0.3333, 0.1707], ["Ga", 0.6667, 0.6667, 0.1707], ["Ga", 0.8333, 1.0, 0.1707], ["Ga", 0.6667, 0.1667, 0.1707], ["Ga", 0.8333, 0.5, 0.1707], ["Ga", 0.0, 0.8333, 0.1707], ["Ga", 1.0, 0.3333, 0.1707], ["N", 0.0, 0.5, 0.1848], ["N", 0.1667, 0.8333, 0.1848], ["N", 0.0, 0.0, 0.1848], ["N", 0.1667, 0.3333, 0.1848], ["N", 0.3333, 0.6667, 0.1848], ["N", 0.3333, 0.1667, 0.1848], ["N", 0.5, 0.5, 0.1848], ["N", 0.6667, 0.8333, 0.1848], ["N", 0.5, 0.0, 0.1848], ["N", 0.6667, 0.3333, 0.1848], ["N", 0.8333, 0.6667, 0.1848], ["N", 0.8333, 0.1667, 0.1848], ["Ga", 0.0, 0.5, 0.2277], ["Ga", 0.1667, 0.8333, 0.2277], ["Ga", 0.0, 0.0, 0.2277], ["Ga", 0.1667, 0.3333, 0.2277], ["Ga", 0.3333, 0.6667, 0.2277], ["Ga", 0.3333, 0.1667, 0.2277], ["Ga", 0.5, 0.5, 0.2277], ["Ga", 0.6667, 0.8333, 0.2277], ["Ga", 0.5, 0.0, 0.2277], ["Ga", 0.6667, 0.3333, 0.2277], ["Ga", 0.8333, 0.6667, 0.2277], ["Ga", 0.8333, 0.1667, 0.2277], ["N", 0.1667, 0.6667, 0.2417], ["N", 0.3333, 1.0, 0.2417], ["N", 0.1667, 0.1667, 0.2417], ["N", 0.3333, 0.5, 0.2417], ["N", 0.5, 0.8333, 0.2417], ["N", 0.5, 0.3333, 0.2417], ["N", 0.6667, 0.6667, 0.2417], ["N", 0.8333, 1.0, 0.2417], ["N", 0.6667, 0.1667, 0.2417], ["N", 0.8333, 0.5, 0.2417], ["N", 0.0, 0.8333, 0.2417], ["N", 1.0, 0.3333, 0.2417], ["H", 0.3333, 1.0, 0.264], ["H", 0.1667, 0.1667, 0.264], ["H", 0.3333, 0.5, 0.264], ["H", 0.5, 0.8333, 0.264], ["H", 0.6667, 0.6667, 0.264], ["H", 0.6667, 0.1667, 0.264], ["H", 0.8333, 0.5, 0.264], ["H", 0.0, 0.8333, 0.264], ["H", 1.0, 0.3333, 0.264], ["Sc", 0.639, 0.1173, 0.7885], ["Sc", 0.4084, 0.0154, 0.7421], ["N", 0.8758, 0.5897, 0.8191], ["O", 0.6157, 0.619, 0.7062], ["O", 0.2697, 0.8176, 0.7351], ["O", 0.8283, 0.164, 0.6542], ["B", 0.996, 0.701, 0.671], ["O", 0.4864, 0.7528, 0.722], ["N", 0.5205, 0.4264, 0.8495], ["O", 0.6594, 0.8549, 0.9587], ["B", 0.2159, 0.4358, 0.8358], ["N", 0.1847, 0.0519, 0.9028], ["N", 0.0643, 0.9209, 0.7164], ["O", 0.3519, 0.0022, 0.6937], ["O", 0.986, 0.1437, 0.9077], ["O", 0.8285, 0.6721, 0.96], ["N", 0.6283, 0.108, 0.7333], ["Sc", 0.9944, 0.3329, 0.9259], ["Sc", 0.5042, 0.0499, 0.8789], ["B", 0.816, 0.3197, 0.8856], ["N", 0.2583, 0.4986, 0.6913], ["N", 0.1762, 0.3711, 0.9546], ["O", 0.3416, 0.135, 0.6544], ["Sc", 0.8457, 0.3463, 0.6666], ["Sc", 0.1682, 0.1856, 0.9343], ["O", 0.9476, 0.8803, 0.7917], ["N", 0.3235, 0.4149, 0.7354], ["B", 0.6858, 0.2115, 0.8397], ["O", 0.4841, 0.9144, 0.7725], ["Sc", 0.83, 0.5297, 0.9373], ["O", 0.6729, 0.6882, 0.8232], ["B", 0.7616, 0.7007, 0.9056], ["O", 0.1511, 0.7139, 0.8614], ["N", 0.6919, 0.2714, 0.8687], ["Sc", 0.9771, 0.5072, 0.7325], ["Sc", 0.1423, 0.9943, 0.6729], ["O", 0.3821, 0.5853, 0.7843], ["N", 0.3294, 0.4885, 0.8526], ["O", 0.1423, 0.6654, 0.7961], ["O", 0.8122, 0.3469, 0.915], ["Sc", 0.826, 0.997, 0.6732], ["Sc", 0.655, 0.4875, 0.6827], ["Sc", 0.8241, 0.0037, 0.9359], ["N", 0.8184, 0.3458, 0.7092], ["O", 0.6563, 0.0258, 0.9126], ["O", 0.9616, 0.3002, 0.7681], ["Sc", 0.3396, 0.3496, 0.6909], ["N", 0.1292, 0.8074, 0.6572], ["B", 0.9242, 0.1631, 0.7707], ["B", 0.395, 0.4062, 0.865], ["B", 0.0519, 0.7218, 0.8789], ["N", 0.8034, 0.2614, 0.8204], ["O", 0.9876, 1.0, 0.6529], ["B", 0.2475, 0.483, 0.7228], ["O", 0.8183, 0.8363, 0.9059], ["N", 0.7137, 0.5673, 0.8995], ["Sc", 0.0027, 0.9807, 0.8818], ["N", 0.3334, 0.3095, 0.8895], ["B", 0.2436, 0.5138, 0.9442], ["O", 0.3317, 0.8547, 0.9106], ["Sc", 0.2988, 0.6468, 0.8801], ["Sc", 0.9429, 0.2268, 0.8424], ["Sc", 0.5271, 0.6116, 0.7447], ["B", 0.1627, 0.4376, 0.6672], ["Sc", 0.7944, 0.6118, 0.7797], ["O", 0.0164, 0.6642, 0.9061], ["N", 0.1713, 0.524, 0.7419], ["B", 0.295, 0.1606, 0.8847], ["O", 0.1796, 0.8496, 0.9609], ["Sc", 0.5472, 0.3347, 0.8891], ["O", 0.4786, 0.7361, 0.8937], ["B", 0.7211, 0.2271, 0.7215], ["Sc", 0.188, 0.3829, 0.7722], ["Sc", 0.4779, 0.511, 0.8114], ["Sc", 0.9488, 0.4588, 0.8016], ["Sc", 0.4987, 0.6805, 0.6804], ["O", 0.5042, 0.166, 0.9156], ["N", 0.3235, 0.6507, 0.9568], ["O", 0.1912, 0.1554, 0.7031], ["O", 0.9828, 0.7864, 0.8652], ["Sc", 0.0819, 0.7686, 0.8224], ["O", 0.6812, 0.3559, 0.9606], ["O", 0.8102, 0.9714, 0.716], ["O", 0.5774, 0.4906, 0.7741], ["N", 0.1036, 0.3866, 0.8192], ["Sc", 0.6413, 0.9276, 0.743], ["O", 0.4958, 0.4923, 0.6578], ["B", 0.0072, 0.7723, 0.7213], ["O", 0.0403, 0.1401, 0.7658], ["O", 0.9995, 0.0376, 0.9591], ["Sc", 0.301, 0.7133, 0.7678], ["O", 0.4877, 0.0024, 0.9605], ["O", 0.3091, 0.163, 0.9596], ["O", 0.6743, 0.3444, 0.654], ["O", 0.7012, 0.7795, 0.7641], ["O", 0.1894, 0.5208, 0.9151], ["O", 0.854, 0.4774, 0.7662], ["O", 0.9081, 0.7214, 0.7433], ["O", 0.5002, 0.3346, 0.7109], ["Sc", 0.429, 0.3015, 0.7543], ["Sc", 0.165, 0.6947, 0.9374], ["Sc", 0.1129, 0.0796, 0.8026], ["O", 0.3622, 0.7248, 0.6571], ["Sc", 0.4068, 0.1508, 0.8215], ["N", 0.7928, 0.045, 0.7789], ["O", 0.999, 0.5166, 0.9574], ["O", 0.1755, 0.3324, 0.6536], ["O", 0.943, 0.3337, 0.878], ["N", 0.3805, 0.1324, 0.8657], ["Sc", 0.6557, 0.1746, 0.9416], ["B", 0.4086, 0.0644, 0.667], ["B", 0.1761, 0.059, 0.7241], ["O", 0.9723, 0.0534, 0.839], ["Sc", 0.4991, 0.8376, 0.9314], ["O", 0.4951, 0.1803, 0.7774], ["N", 0.5552, 0.0871, 0.8316], ["O", 0.2645, 0.0911, 0.7473], ["N", 0.8582, 0.6315, 0.6598], ["N", 0.0268, 0.6775, 0.7023], ["Sc", 0.2536, 0.7744, 0.6902], ["O", 0.6643, 0.8305, 0.6558], ["O", 0.305, 0.2814, 0.7972], ["Sc", 0.9049, 0.9137, 0.7467], ["O", 0.8426, 0.183, 0.9575], ["Sc", 0.3194, 0.0127, 0.9354], ["Sc", 0.7456, 0.5939, 0.8498], ["Sc", 0.778, 0.88, 0.805], ["O", 0.2138, 0.9844, 0.8146], ["O", 0.4994, 0.0385, 0.6532], ["O", 0.0625, 0.4729, 0.6566]]}, "structure_after_r2scan": {"lattice_angstrom": [[9.567, 5.524, 0.0], [-9.567, 5.524, 0.0], [0.0, 0.0, 45.632]], "sites_fractional": [["Ga", 0.0138, 0.4974, 0.6132], ["Ga", 0.1599, 0.8241, 0.6168], ["Ga", 0.9967, 0.9941, 0.613], ["Ga", 0.1688, 0.3286, 0.6134], ["Ga", 0.3387, 0.6751, 0.6172], ["Ga", 0.3361, 0.1588, 0.6134], ["Ga", 0.4978, 0.495, 0.6168], ["Ga", 0.6658, 0.8272, 0.6152], ["Ga", 0.5004, 0.9998, 0.6143], ["Ga", 0.6641, 0.33, 0.6139], ["Ga", 0.8382, 0.6567, 0.6198], ["Ga", 0.8317, 0.1634, 0.6133], ["N", 0.1713, 0.6662, 0.6009], ["N", 0.328, 0.9894, 0.6003], ["N", 0.169, 0.1618, 0.601], ["N", 0.3355, 0.5032, 0.6021], ["N", 0.5042, 0.8349, 0.6009], ["N", 0.4976, 0.3303, 0.6008], ["N", 0.6697, 0.6597, 0.603], ["N", 0.8308, 0.9961, 0.6006], ["N", 0.6665, 0.1651, 0.5999], ["N", 0.8406, 0.4938, 0.6014], ["N", 0.9955, 0.8261, 0.6011], ["N", 0.0019, 0.3271, 0.5998], ["Ga", 0.1681, 0.6675, 0.5581], ["Ga", 0.3321, 0.9977, 0.558], ["Ga", 0.1671, 0.166, 0.5578], ["Ga", 0.3347, 0.5019, 0.5588], ["Ga", 0.5004, 0.8335, 0.5583], ["Ga", 0.4998, 0.3337, 0.5579], ["Ga", 0.668, 0.6655, 0.5594], ["Ga", 0.8324, 0.9991, 0.5578], ["Ga", 0.6663, 0.1665, 0.5576], ["Ga", 0.8346, 0.5001, 0.5586], ["Ga", 0.999, 0.8311, 0.5586], ["Ga", 1.0, 0.3327, 0.5573], ["N", 0.0, 0.5, 0.5439], ["N", 0.1667, 0.8333, 0.5439], ["N", 0.0, 0.0, 0.5439], ["N", 0.1667, 0.3333, 0.5439], ["N", 0.3333, 0.6667, 0.5439], ["N", 0.3333, 0.1667, 0.5439], ["N", 0.5, 0.5, 0.5439], ["N", 0.6667, 0.8333, 0.5439], ["N", 0.5, 0.0, 0.5439], ["N", 0.6667, 0.3333, 0.5439], ["N", 0.8333, 0.6667, 0.5439], ["N", 0.8333, 0.1667, 0.5439], ["Ga", 0.0, 0.5, 0.501], ["Ga", 0.1667, 0.8333, 0.501], ["Ga", 0.0, 0.0, 0.501], ["Ga", 0.1667, 0.3333, 0.501], ["Ga", 0.3333, 0.6667, 0.501], ["Ga", 0.3333, 0.1667, 0.501], ["Ga", 0.5, 0.5, 0.501], ["Ga", 0.6667, 0.8333, 0.501], ["Ga", 0.5, 0.0, 0.501], ["Ga", 0.6667, 0.3333, 0.501], ["Ga", 0.8333, 0.6667, 0.501], ["Ga", 0.8333, 0.1667, 0.501], ["N", 0.1667, 0.6667, 0.487], ["N", 0.3333, 1.0, 0.487], ["N", 0.1667, 0.1667, 0.487], ["N", 0.3333, 0.5, 0.487], ["N", 0.5, 0.8333, 0.487], ["N", 0.5, 0.3333, 0.487], ["N", 0.6667, 0.6667, 0.487], ["N", 0.8333, 1.0, 0.487], ["N", 0.6667, 0.1667, 0.487], ["N", 0.8333, 0.5, 0.487], ["N", 0.0, 0.8333, 0.487], ["N", 1.0, 0.3333, 0.487], ["Ga", 0.1667, 0.6667, 0.4441], ["Ga", 0.3333, 1.0, 0.4441], ["Ga", 0.1667, 0.1667, 0.4441], ["Ga", 0.3333, 0.5, 0.4441], ["Ga", 0.5, 0.8333, 0.4441], ["Ga", 0.5, 0.3333, 0.4441], ["Ga", 0.6667, 0.6667, 0.4441], ["Ga", 0.8333, 1.0, 0.4441], ["Ga", 0.6667, 0.1667, 0.4441], ["Ga", 0.8333, 0.5, 0.4441], ["Ga", 0.0, 0.8333, 0.4441], ["Ga", 1.0, 0.3333, 0.4441], ["N", 0.0, 0.5, 0.4301], ["N", 0.1667, 0.8333, 0.4301], ["N", 0.0, 0.0, 0.4301], ["N", 0.1667, 0.3333, 0.4301], ["N", 0.3333, 0.6667, 0.4301], ["N", 0.3333, 0.1667, 0.4301], ["N", 0.5, 0.5, 0.4301], ["N", 0.6667, 0.8333, 0.4301], ["N", 0.5, 0.0, 0.4301], ["N", 0.6667, 0.3333, 0.4301], ["N", 0.8333, 0.6667, 0.4301], ["N", 0.8333, 0.1667, 0.4301], ["Ga", 0.0, 0.5, 0.3872], ["Ga", 0.1667, 0.8333, 0.3872], ["Ga", 0.0, 0.0, 0.3872], ["Ga", 0.1667, 0.3333, 0.3872], ["Ga", 0.3333, 0.6667, 0.3872], ["Ga", 0.3333, 0.1667, 0.3872], ["Ga", 0.5, 0.5, 0.3872], ["Ga", 0.6667, 0.8333, 0.3872], ["Ga", 0.5, 0.0, 0.3872], ["Ga", 0.6667, 0.3333, 0.3872], ["Ga", 0.8333, 0.6667, 0.3872], ["Ga", 0.8333, 0.1667, 0.3872], ["N", 0.1667, 0.6667, 0.3732], ["N", 0.3333, 1.0, 0.3732], ["N", 0.1667, 0.1667, 0.3732], ["N", 0.3333, 0.5, 0.3732], ["N", 0.5, 0.8333, 0.3732], ["N", 0.5, 0.3333, 0.3732], ["N", 0.6667, 0.6667, 0.3732], ["N", 0.8333, 1.0, 0.3732], ["N", 0.6667, 0.1667, 0.3732], ["N", 0.8333, 0.5, 0.3732], ["N", 0.0, 0.8333, 0.3732], ["N", 1.0, 0.3333, 0.3732], ["H", 0.3333, 1.0, 0.3508], ["H", 0.1667, 0.1667, 0.3508], ["H", 0.3333, 0.5, 0.3508], ["H", 0.5, 0.8333, 0.3508], ["H", 0.6667, 0.6667, 0.3508], ["H", 0.6667, 0.1667, 0.3508], ["H", 0.8333, 0.5, 0.3508], ["H", 0.0, 0.8333, 0.3508], ["H", 1.0, 0.3333, 0.3508], ["Ga", 0.9993, 0.5044, 0.9989], ["Ga", 0.1665, 0.8386, 0.0011], ["Ga", 0.0005, 0.0062, 0.9987], ["Ga", 0.1672, 0.3398, 0.9967], ["Ga", 0.3333, 0.6682, 0.9982], ["Ga", 0.3286, 0.1687, 0.9997], ["Ga", 0.5003, 0.5036, 0.0072], ["Ga", 0.6641, 0.8382, 0.999], ["Ga", 0.4958, 0.0006, 0.001], ["Ga", 0.6697, 0.3415, 0.0006], ["Ga", 0.8356, 0.6736, 0.9995], ["Ga", 0.837, 0.172, 0.9993], ["N", 0.1668, 0.6695, 0.0137], ["N", 0.3329, 0.0057, 0.0149], ["N", 0.1655, 0.1743, 0.0136], ["N", 0.3324, 0.502, 0.0142], ["N", 0.497, 0.8341, 0.014], ["N", 0.4987, 0.3349, 0.014], ["N", 0.6669, 0.6725, 0.0139], ["N", 0.8319, 0.0032, 0.0136], ["N", 0.6676, 0.1701, 0.0132], ["N", 0.8357, 0.5065, 0.0146], ["N", 0.0004, 0.8406, 0.0139], ["N", 0.0016, 0.3388, 0.0131], ["Ga", 0.1665, 0.6667, 0.0563], ["Ga", 0.3332, 0.0006, 0.0571], ["Ga", 0.166, 0.1679, 0.0561], ["Ga", 0.3307, 0.4998, 0.0572], ["Ga", 0.4993, 0.833, 0.0565], ["Ga", 0.4996, 0.3315, 0.0575], ["Ga", 0.6688, 0.6695, 0.0573], ["Ga", 0.8336, 0.0007, 0.0563], ["Ga", 0.6673, 0.1668, 0.0564], ["Ga", 0.8347, 0.5012, 0.0568], ["Ga", 0.0004, 0.8349, 0.0565], ["Ga", 0.0004, 0.3342, 0.056], ["N", 0.0, 0.5, 0.0709], ["N", 0.1667, 0.8333, 0.0709], ["N", 0.0, 0.0, 0.0709], ["N", 0.1667, 0.3333, 0.0709], ["N", 0.3333, 0.6667, 0.0709], ["N", 0.3333, 0.1667, 0.0709], ["N", 0.5, 0.5, 0.0709], ["N", 0.6667, 0.8333, 0.0709], ["N", 0.5, 0.0, 0.0709], ["N", 0.6667, 0.3333, 0.0709], ["N", 0.8333, 0.6667, 0.0709], ["N", 0.8333, 0.1667, 0.0709], ["Ga", 0.0, 0.5, 0.1138], ["Ga", 0.1667, 0.8333, 0.1138], ["Ga", 0.0, 0.0, 0.1138], ["Ga", 0.1667, 0.3333, 0.1138], ["Ga", 0.3333, 0.6667, 0.1138], ["Ga", 0.3333, 0.1667, 0.1138], ["Ga", 0.5, 0.5, 0.1138], ["Ga", 0.6667, 0.8333, 0.1138], ["Ga", 0.5, 0.0, 0.1138], ["Ga", 0.6667, 0.3333, 0.1138], ["Ga", 0.8333, 0.6667, 0.1138], ["Ga", 0.8333, 0.1667, 0.1138], ["N", 0.1667, 0.6667, 0.1279], ["N", 0.3333, 1.0, 0.1279], ["N", 0.1667, 0.1667, 0.1279], ["N", 0.3333, 0.5, 0.1279], ["N", 0.5, 0.8333, 0.1279], ["N", 0.5, 0.3333, 0.1279], ["N", 0.6667, 0.6667, 0.1279], ["N", 0.8333, 1.0, 0.1279], ["N", 0.6667, 0.1667, 0.1279], ["N", 0.8333, 0.5, 0.1279], ["N", 0.0, 0.8333, 0.1279], ["N", 1.0, 0.3333, 0.1279], ["Ga", 0.1667, 0.6667, 0.1707], ["Ga", 0.3333, 1.0, 0.1707], ["Ga", 0.1667, 0.1667, 0.1707], ["Ga", 0.3333, 0.5, 0.1707], ["Ga", 0.5, 0.8333, 0.1707], ["Ga", 0.5, 0.3333, 0.1707], ["Ga", 0.6667, 0.6667, 0.1707], ["Ga", 0.8333, 1.0, 0.1707], ["Ga", 0.6667, 0.1667, 0.1707], ["Ga", 0.8333, 0.5, 0.1707], ["Ga", 0.0, 0.8333, 0.1707], ["Ga", 1.0, 0.3333, 0.1707], ["N", 0.0, 0.5, 0.1848], ["N", 0.1667, 0.8333, 0.1848], ["N", 0.0, 0.0, 0.1848], ["N", 0.1667, 0.3333, 0.1848], ["N", 0.3333, 0.6667, 0.1848], ["N", 0.3333, 0.1667, 0.1848], ["N", 0.5, 0.5, 0.1848], ["N", 0.6667, 0.8333, 0.1848], ["N", 0.5, 0.0, 0.1848], ["N", 0.6667, 0.3333, 0.1848], ["N", 0.8333, 0.6667, 0.1848], ["N", 0.8333, 0.1667, 0.1848], ["Ga", 0.0, 0.5, 0.2277], ["Ga", 0.1667, 0.8333, 0.2277], ["Ga", 0.0, 0.0, 0.2277], ["Ga", 0.1667, 0.3333, 0.2277], ["Ga", 0.3333, 0.6667, 0.2277], ["Ga", 0.3333, 0.1667, 0.2277], ["Ga", 0.5, 0.5, 0.2277], ["Ga", 0.6667, 0.8333, 0.2277], ["Ga", 0.5, 0.0, 0.2277], ["Ga", 0.6667, 0.3333, 0.2277], ["Ga", 0.8333, 0.6667, 0.2277], ["Ga", 0.8333, 0.1667, 0.2277], ["N", 0.1667, 0.6667, 0.2417], ["N", 0.3333, 1.0, 0.2417], ["N", 0.1667, 0.1667, 0.2417], ["N", 0.3333, 0.5, 0.2417], ["N", 0.5, 0.8333, 0.2417], ["N", 0.5, 0.3333, 0.2417], ["N", 0.6667, 0.6667, 0.2417], ["N", 0.8333, 1.0, 0.2417], ["N", 0.6667, 0.1667, 0.2417], ["N", 0.8333, 0.5, 0.2417], ["N", 0.0, 0.8333, 0.2417], ["N", 1.0, 0.3333, 0.2417], ["H", 0.3333, 1.0, 0.264], ["H", 0.1667, 0.1667, 0.264], ["H", 0.3333, 0.5, 0.264], ["H", 0.5, 0.8333, 0.264], ["H", 0.6667, 0.6667, 0.264], ["H", 0.6667, 0.1667, 0.264], ["H", 0.8333, 0.5, 0.264], ["H", 0.0, 0.8333, 0.264], ["H", 1.0, 0.3333, 0.264], ["Sc", 0.6372, 0.1155, 0.7892], ["Sc", 0.4031, 0.0106, 0.7422], ["N", 0.8742, 0.5902, 0.82], ["O", 0.6082, 0.6106, 0.7065], ["O", 0.2678, 0.8124, 0.7355], ["O", 0.8313, 0.1716, 0.6543], ["B", 0.9923, 0.6903, 0.6719], ["O", 0.4839, 0.7506, 0.7214], ["N", 0.5205, 0.429, 0.8506], ["O", 0.659, 0.8539, 0.959], ["B", 0.2119, 0.4303, 0.836], ["N", 0.1842, 0.0495, 0.903], ["N", 0.0631, 0.9148, 0.7172], ["O", 0.3451, 0.9938, 0.6937], ["O", 0.9855, 0.1424, 0.9079], ["O", 0.8306, 0.6712, 0.9603], ["N", 0.6176, 0.0998, 0.7307], ["Sc", 0.9934, 0.3316, 0.9258], ["Sc", 0.5049, 0.05, 0.8784], ["B", 0.8141, 0.3187, 0.8857], ["N", 0.2537, 0.4981, 0.692], ["N", 0.1755, 0.3696, 0.9548], ["O", 0.336, 0.1269, 0.6545], ["Sc", 0.8432, 0.3556, 0.6665], ["Sc", 0.1684, 0.1847, 0.9342], ["O", 0.9422, 0.88, 0.7909], ["N", 0.322, 0.4128, 0.7359], ["B", 0.6844, 0.2098, 0.8401], ["O", 0.4829, 0.9119, 0.7725], ["Sc", 0.8287, 0.5277, 0.9373], ["O", 0.672, 0.6848, 0.8218], ["B", 0.7605, 0.6998, 0.9061], ["O", 0.1486, 0.71, 0.8623], ["N", 0.6904, 0.2704, 0.8688], ["Sc", 0.971, 0.4929, 0.7341], ["Sc", 0.1396, 0.9873, 0.674], ["O", 0.3799, 0.5823, 0.7847], ["N", 0.3252, 0.4853, 0.853], ["O", 0.141, 0.6628, 0.7976], ["O", 0.8101, 0.3447, 0.9152], ["Sc", 0.8249, 0.002, 0.6734], ["Sc", 0.6476, 0.4782, 0.6838], ["Sc", 0.8232, 0.0014, 0.9357], ["N", 0.8092, 0.3435, 0.7088], ["O", 0.6548, 0.0229, 0.9128], ["O", 0.9557, 0.3017, 0.7668], ["Sc", 0.3324, 0.3456, 0.6919], ["N", 0.1247, 0.7981, 0.6581], ["B", 0.9206, 0.1651, 0.7702], ["B", 0.3931, 0.4051, 0.8656], ["B", 0.0493, 0.7182, 0.8796], ["N", 0.802, 0.2585, 0.8206], ["O", 0.9849, 0.9959, 0.6536], ["B", 0.2461, 0.4822, 0.7236], ["O", 0.8167, 0.8356, 0.9061], ["N", 0.7136, 0.5662, 0.9003], ["Sc", 0.0024, 0.9791, 0.8818], ["N", 0.3319, 0.307, 0.8899], ["B", 0.2435, 0.5121, 0.9443], ["O", 0.3294, 0.8488, 0.9109], ["Sc", 0.2973, 0.6452, 0.8802], ["Sc", 0.9399, 0.2232, 0.8429], ["Sc", 0.523, 0.6098, 0.7451], ["B", 0.1615, 0.4383, 0.6675], ["Sc", 0.7917, 0.6138, 0.7802], ["O", 0.0138, 0.6595, 0.9067], ["N", 0.1707, 0.5222, 0.743], ["B", 0.2944, 0.1591, 0.8847], ["O", 0.1806, 0.8473, 0.9611], ["Sc", 0.5466, 0.3348, 0.8894], ["O", 0.4774, 0.7321, 0.8939], ["B", 0.7101, 0.2209, 0.7197], ["Sc", 0.1833, 0.3789, 0.7724], ["Sc", 0.4746, 0.506, 0.8116], ["Sc", 0.9466, 0.4592, 0.8027], ["Sc", 0.4978, 0.6779, 0.6806], ["O", 0.5021, 0.1629, 0.9156], ["N", 0.3231, 0.6489, 0.957], ["O", 0.1853, 0.1493, 0.7037], ["O", 0.9811, 0.7836, 0.8661], ["Sc", 0.0822, 0.7677, 0.8235], ["O", 0.6807, 0.3538, 0.9609], ["O", 0.8086, 0.9715, 0.7156], ["O", 0.5752, 0.4887, 0.7741], ["N", 0.101, 0.3777, 0.8189], ["Sc", 0.6369, 0.9263, 0.7423], ["O", 0.4925, 0.4892, 0.658], ["B", 0.9997, 0.7645, 0.7217], ["O", 0.0389, 0.144, 0.7665], ["O", 0.9982, 0.037, 0.9592], ["Sc", 0.2984, 0.7098, 0.7689], ["O", 0.4875, 0.001, 0.9606], ["O", 0.3078, 0.1603, 0.9598], ["O", 0.6632, 0.3359, 0.654], ["O", 0.6958, 0.7803, 0.7638], ["O", 0.1893, 0.5191, 0.9153], ["O", 0.855, 0.4817, 0.7673], ["O", 0.8931, 0.7173, 0.7421], ["O", 0.4927, 0.3263, 0.711], ["Sc", 0.4278, 0.2987, 0.7547], ["Sc", 0.1641, 0.6917, 0.9374], ["Sc", 0.1082, 0.077, 0.8029], ["O", 0.359, 0.7183, 0.6568], ["Sc", 0.4026, 0.1468, 0.8213], ["N", 0.7903, 0.0458, 0.7782], ["O", 0.998, 0.5134, 0.9576], ["O", 0.176, 0.3338, 0.6538], ["O", 0.9415, 0.3329, 0.8782], ["N", 0.3804, 0.1313, 0.8659], ["Sc", 0.6538, 0.1725, 0.9413], ["B", 0.4039, 0.0567, 0.6673], ["B", 0.1725, 0.0537, 0.7248], ["O", 0.9729, 0.0522, 0.8396], ["Sc", 0.4979, 0.8343, 0.9313], ["O", 0.4953, 0.1775, 0.7775], ["N", 0.5545, 0.0826, 0.8321], ["O", 0.2615, 0.0883, 0.7479], ["N", 0.8552, 0.6164, 0.6601], ["N", 0.0207, 0.6674, 0.7036], ["Sc", 0.2482, 0.7626, 0.6916], ["O", 0.664, 0.8321, 0.6561], ["O", 0.3075, 0.2765, 0.7981], ["Sc", 0.9018, 0.9137, 0.7463], ["O", 0.8415, 0.1813, 0.9577], ["Sc", 0.318, 0.0105, 0.935], ["Sc", 0.7434, 0.5956, 0.8502], ["Sc", 0.7721, 0.8779, 0.8041], ["O", 0.2091, 0.9812, 0.8148], ["O", 0.4959, 0.0321, 0.6535], ["O", 0.0618, 0.4734, 0.6564]]}, "definitions": "The barrier for holes is the channel's valence edge less the insulator's, and that for electrons is the insulator's conduction edge less the channel's. By our own rule, the glass's valence edge passes over one filled level for every 20 anions, which in oxides usually puts it 0.2 to 0.7 eV under the highest, and with nitrogen can put it further. Its conduction edge passes over up to as many empty levels that are spread over fewer than ten atoms.", "run_times": ["r²SCAN and HSE06 on the channel's crystal (4 atoms): 11 s on 16 vCPUs (Intel Xeon).", "melt, quench and vibrations of the glass with PET-MAD, 6 runs (115 atoms): 2,608 to 4,365 s each on 4 vCPUs (AMD EPYC).", "r²SCAN relaxation of the glass in the DFT code, 6 runs (115 atoms): 144 to 782 s each on 16 vCPUs (AMD EPYC, Intel Xeon).", "levels of the glass in the DFT code, once with HSE06 and twice with dielectric-dependent PBE0, 6 runs (115 atoms): 249 to 501 s each on 16 vCPUs (AMD EPYC, Intel Xeon).", "melt and quench of the insulator on the channel with PET-MAD, 10 runs (298 atoms): 774 to 1,953 s each on 16 vCPUs (AMD EPYC, Intel Xeon).", "r²SCAN relaxation of the stack in the DFT code, 10 runs (388 atoms): 407 to 899 s each on 16 vCPUs (AMD EPYC, Intel Xeon)."]}